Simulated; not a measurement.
{"formula": "RbCd2InBr6", "space_group": "C2/c", "property": "Bader charges", "method": {"name": "r²SCAN+rVV10, with Bader's analysis of the density", "program": "our DFT code", "known_error": "In our tests on over 100 crystals, our DFT code's and VASP's mean charges of an element differed by 0.01 e in the median, and by about 0.3 e at most, in perchlorates, where our DFT code's match a calculation with all the electrons."}, "notes": ["A Bader charge is not an oxidation state: in a salt it's usually smaller, and in an alloy it also counts how the atoms share the space.", "Our own script averages the atoms' charges, and gives any maximum of the density on a bond between two like atoms of a non-metal or metalloid to those atoms.", "The remaining notes are on the crystal's structure and ground state.", "The gap of a halide in r²SCAN+rVV10 is typically 25 to 35% too narrow, by our tests."], "caution": "The crystal's structure or ground state is in some doubt; see the notes after the results.", "values": {"mean_charges_e": {"Rb": 0.86, "Cd": 1.06, "In": 0.74, "Br": -0.62}, "mean_basin_volumes_Å3": {"Rb": 29.0, "Cd": 19.5, "In": 29.1, "Br": 38.8}}, "structure": {"cell": {"a": 15.317, "b": 11.753, "c": 7.575, "beta": 98.28}, "sites": [["Rb", "4e", 0, 0.1595, 0.25], ["Cd", "8f", 0.2376, 0.1088, 0.6595], ["In", "4e", 0, 0.5529, 0.25], ["Br", "8f", 0.1244, 0.369, 0.0972], ["Br", "8f", 0.1449, 0.0413, 0.9528], ["Br", "8f", 0.1527, 0.3055, 0.5938]], "relaxed_in": "r²SCAN+rVV10", "starting_structure": "a calculated one from the Alexandria database"}, "ground_state": {"method": "r²SCAN+rVV10", "program": "our DFT code", "energy_above_hull_meV_per_atom": 74, "magnetic_order": "none"}, "notes_on_the_results": {"notes": ["The basins leave out 2% of the cell, where the density is under 0.001 electrons per bohr³.", "The remaining notes are on the crystal's structure and ground state.", "The crystal's relaxation moved far from the starting structure."]}, "run_times": {"this_property": ["Our DFT code, r²SCAN+rVV10 single point with Bader charges (20 atoms, 75 k-points): 27 s on 16 vCPUs (Intel Xeon)."]}}